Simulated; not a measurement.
{"film": "amorphous Si₃N₄", "guest": "Cd", "method": "Plane-wave PAW DFT in our DFT code, at Γ, in fixed periodic cells with one added atom of the guest. Many starts were proposed by a learned potential, and r²SCAN found every structure here, with a cutoff of 330 eV, coarse grids and a held total spin. Energies are single points at those structures, with a free spin and the program's search for lower electronic states, in r²SCAN, r²SCAN+rVV10 and PBEsol at 570 eV, and in HSE06 and DD-PBE0 at 510 eV. (The cutoffs are smooth, and the program's warnings quote their upper ends, 10% higher.) Another method may prefer another site, spin or path than r²SCAN's. DD-PBE0 is PBE0 with 1/ε∞ of exact exchange, here 0.24. A full shell with a wide gap was tested for a magnetic state only in r²SCAN. There is no spin–orbit coupling, and no thermal or zero-point term. A cell's highest filled and lowest empty Kohn–Sham levels are given where they lie at the guest, shifted for its images, which can put them outside the gap.", "cells": "The film is modelled by 6 periodic cells, with no surface, which were chosen from 32 for a low energy, a wide gap and few dangling bonds. First learned NEP potentials quenched them from the melt at a median rate of about 20 K/ps and a chosen density, with springs against gas molecules, and the learned PET-MAD-S 1.6 annealed those. r²SCAN, in an earlier build of our DFT code, then aged each by keeping whichever of over 100 local disturbances lowered it, and r²SCAN+rVV10 relaxed it to zero stress. This record uses 4 of them.", "check_against_measurements": "We found no measured energy of solution or charge level to check these against. Ten ions' bonds in silica, two silicate glasses and As₂Se₃ were a mean of 3.7% from those in X-ray absorption, and mostly too long, which missed our mark of 3%. The measured ions have compensating charges nearby, which these lack, and six are in a glass of another composition.", "known_errors": "Cells scatter by a median 0.14 eV, and in 10 trials another seed's first search moved the stablest energy by a mean of 0.15 eV (each about 6% of a typical one), and at worst by 0.65 eV. In cells four times as large, 9 energies at charge +1 moved by a mean of 0.02 eV (about 1%), 16 at +2 by 0.10 eV (2%), and 10 at higher charges by 0.25 eV (5%), and at worst by 0.53 eV. About a tenth of charged sites have a potential that is centred away from the guest, and can be further off. VASP's r²SCAN, at the same structures, differed from 21 energies of solution by a mean of 0.04 eV (1.5%). A search twice as hard found a site over 0.1 eV lower for 16 of 81 charges, and ended that much higher for 3. Real films have rarer and deeper sites, and other defects, than a few small cells do, and their density may differ.", "film_alone": {"atoms_in_a_cell": {"N": 64, "Si": 48}, "density_g_per_cm3": 3.08, "r²SCAN_permittivity_at_Γ_as_a_median_of_three_cells": {"static": 8.44, "optical": 4.11}, "gap_at_Γ_eV": {"r²SCAN": 3.44, "r²SCAN+rVV10": 3.4, "PBEsol": 2.91, "HSE06": 4.31, "DD-PBE0": 4.98}, "flaws_summed_over_these_cells": {"N with 4 bonds": 14, "N with 2 bonds": 8, "Si with 5 bonds": 6}}, "definitions": "An energy of solution is that of moving one atom from its own crystal (hcp Cd, relaxed in each semilocal method on a dense mesh), or from the vacuum, to the lowest site found in a cell. Any electrons go to or from the middle of that method's gap. A real contact sets another Fermi level, and each eV higher adds the charge × 1 eV, so a negative energy needn't mean that the metal dissolves. A charge is the whole cell's, and needn't be the guest's oxidation state. Its images are corrected by Kumagai and Oba's scheme. Charges from 0 to +2 were tried. A learned potential relaxed over 100 starts in a cell, in its voids and its bonds, and at each charge r²SCAN relaxed the lowest few and some others. In cell 1 r²SCAN also started from low sites found there for In. The guest replaces no atom, so a slow reaction with the film could end lower. A charge has values only if r²SCAN leaves no loose electron, hole or spin in the film in at least half of the cells, though the film's own bonds may take up or give a pair of electrons. A level under 0 or over the gap lies in a band. Two of the film's atoms count as bonded up to 0.33 Å over their covalent radii's sum, unless both are Si, Ge, B or P and they share two or more N, O or C neighbours. A bond is listed as broken or made only if their distance also changes by over 0.5 Å, and a metal's contacts with metals, Si or Ge aren't listed.", "stablest_charge_at_mid-gap": {"r²SCAN": "0", "r²SCAN+rVV10": "0", "PBEsol": "0", "HSE06": "0", "DD-PBE0": "0"}, "its_mean_energy_of_solution_eV": {"from_its_crystal": {"r²SCAN": 1.15, "r²SCAN+rVV10": 0.97, "PBEsol": 1.18}, "from_the_free_atom": {"r²SCAN": 0.08, "r²SCAN+rVV10": -0.36, "PBEsol": -0.02, "HSE06": 0.39, "DD-PBE0": 0.39}}, "mean_charge_levels_over_the_valence_edge_eV": {"r²SCAN": {"+2/0": 1.33}, "r²SCAN+rVV10": {"+2/0": 1.33}, "PBEsol": {"+2/0": 1.18}, "HSE06": {"+2/0": 1.95}, "DD-PBE0": {"+2/0": 2.28}}, "methods_agree_on": {"the_stablest_charge": true, "the_sign_from_its_crystal": true, "the_sign_from_the_free_atom": false}, "by_charge": {"0": {"mean_from_its_crystal_eV": {"r²SCAN": 1.15, "r²SCAN+rVV10": 0.97, "PBEsol": 1.18}, "mean_from_the_free_atom_eV": {"r²SCAN": 0.08, "r²SCAN+rVV10": -0.36, "PBEsol": -0.02, "HSE06": 0.39, "DD-PBE0": 0.39}, "r²SCAN_lowest_sites": {"cell 1": {"from_its_crystal_eV": 0.77, "film's_bonds_changed": {"broken": {"Si–N": 1}}, "neighbours_Å": "N 2.41, N 2.43, Si 2.46, N 2.68", "guest's_Bader_charge_e": 0.71, "cell's_moment_μB": 0, "lowest_empty_level": {"over_the_film's_valence_edge_eV": 3.35, "share_on_the_guest": 0.27}, "atoms_within_3.6_Å_of_the_guest_xyz": "N 1.39 1.67 -1.04; N 1.97 -1.33 0.51; Si -2.23 1.03 0.10; N 0.35 2.21 1.47; N 0.65 -0.25 2.78; Si 1.10 -1.75 2.05; N -0.39 -2.46 1.56; N -1.74 2.14 -1.12; N -1.85 -2.27 -1.02; N -0.58 0.67 -3.01; Si 1.02 1.25 -2.74; Si 1.08 3.01 0.10; Si 1.38 1.31 2.59; Si -0.70 -3.17 0.01; Si 2.25 -2.52 -0.79; N -3.55 -0.08 -0.46"}, "cell 2": {"from_its_crystal_eV": 1.96, "film's_bonds_changed": {"broken": {"Si–N": 6}, "made": {"Si–N": 4, "Si–Si": 1}}, "neighbours_Å": "N 2.12, N 2.21, N 2.42, N 2.62", "cell's_moment_μB": 0, "atoms_within_3.6_Å_of_the_guest_xyz": "N -1.04 1.51 1.07; N 0.73 -1.88 -0.90; N -2.14 -0.90 0.68; N 2.08 1.57 -0.35; N 0.95 0.33 -2.60; Si -2.56 0.72 0.99; N 0.21 -1.69 2.27; Si 1.68 -1.18 -2.07; Si -0.53 -3.02 -0.57; Si -1.34 -2.48 1.50; Si 3.29 0.22 -0.02; Si 2.03 1.63 -2.14; Si 1.84 -2.26 1.73; N -0.84 2.89 -1.70; N 3.13 -1.26 0.95; N -2.05 -2.57 -1.36"}, "cell 3": {"from_its_crystal_eV": 1.08, "film's_bonds_changed": {"broken": {"Si–N": 3}, "made": {"Si–N": 1, "Si–Si": 1}}, "neighbours_Å": "N 2.19, N 2.23, N 2.25, N 2.53", "cell's_moment_μB": 0, "lowest_empty_level": {"over_the_film's_valence_edge_eV": 2.82, "share_on_the_guest": 0.37}, "atoms_within_3.6_Å_of_the_guest_xyz": "N 1.53 -0.92 1.27; N -0.53 0.24 -2.15; N -2.17 -0.59 -0.09; N -0.66 0.36 2.41; Si 0.26 -1.17 2.34; Si -0.13 -1.45 -2.57; N 1.47 -1.67 -2.09; N -0.48 -2.59 1.63; Si 0.65 1.40 -2.75; Si -2.55 -2.06 -0.69; Si -3.28 0.63 -0.31; N -1.27 -2.49 -1.87; N 1.96 2.01 -1.97; Si 0.24 1.86 2.95; N -3.01 1.50 1.18; Si -2.47 0.56 2.51"}, "cell 4": {"from_its_crystal_eV": 0.77, "film's_bonds_changed": {"broken": {"Si–N": 2}, "made": {"Si–N": 1, "Si–Si": 1}}, "neighbours_Å": "N 2.16, N 2.16, N 2.37, N 2.38", "guest's_Bader_charge_e": 1.11, "cell's_moment_μB": 0, "atoms_within_3.6_Å_of_the_guest_xyz": "N 1.43 1.06 1.22; N -1.99 0.03 -0.86; N 1.62 0.89 -1.49; N 0.26 -2.20 0.86; Si 2.12 1.79 -0.08; N 1.24 -1.80 -2.06; Si -2.91 0.89 0.43; Si 0.95 0.92 2.80; Si 0.94 -2.90 -0.67; Si -2.12 -1.65 -1.64; N 0.45 -0.66 3.07; Si 2.41 -0.51 -2.05; N -2.46 0.48 2.08; Si 1.22 -2.00 2.35; Si -2.12 1.31 -2.24; Si -1.41 -2.64 1.52; N -0.63 2.14 -2.50; N -2.18 2.44 0.81; N -1.10 -3.04 -1.26; Si 1.11 2.44 -2.23; N 1.46 3.21 -0.68"}}}, "+1": {"mean_from_its_crystal_eV": {"r²SCAN": 1.82, "r²SCAN+rVV10": 1.62, "PBEsol": 1.74}, "mean_from_the_free_atom_eV": {"r²SCAN": 0.75, "r²SCAN+rVV10": 0.29, "PBEsol": 0.54, "HSE06": 0.92, "DD-PBE0": 0.92}, "r²SCAN_lowest_sites": {"cell 1": {"from_its_crystal_eV": 1.9, "charge_correction_in_that_eV": 0.05, "film's_bonds_changed": {"broken": {"Si–N": 6}, "made": {"Si–N": 9}}, "neighbours_Å": "N 2.45, N 2.67", "guest's_Bader_charge_e": 0.7, "cell's_moment_μB": 1.0, "guest's_Hirshfeld_moment_μB": 0.53, "highest_filled_level": {"over_the_film's_valence_edge_eV": 1.12, "share_on_the_guest": 0.52}, "lowest_empty_level": {"over_the_film's_valence_edge_eV": 2.08, "share_on_the_guest": 0.51}, "atoms_within_3.6_Å_of_the_guest_xyz": "N -1.29 1.83 -0.99; N 1.98 1.58 -0.86; N 0.90 1.94 1.73; N 0.09 0.49 -2.78; N -1.47 -2.51 -0.78; N 2.45 -1.62 0.80; Si -2.76 0.98 -1.16; Si 1.67 1.02 -2.49; Si 1.52 2.76 0.35; N 0.04 -2.66 1.75; N 1.11 -0.45 3.02; Si 1.50 -1.93 2.25; N -3.34 -0.41 -0.32; Si -0.32 -3.43 0.25; Si -2.87 -2.04 0.15; Si -1.15 1.78 -2.83; Si -0.59 2.40 2.57; Si -1.22 3.36 -0.14"}, "cell 2": {"from_its_crystal_eV": 2.5, "charge_correction_in_that_eV": 0.01, "film's_bonds_changed": {"broken": {"Si–N": 3}, "made": {"Si–N": 3}}, "neighbours_Å": "N 2.05, N 2.11, N 2.17, N 2.67", "guest's_Bader_charge_e": 1.13, "cell's_moment_μB": 1.0, "guest's_Hirshfeld_moment_μB": 0.02, "highest_filled_level": {"over_the_film's_valence_edge_eV": 1.97, "share_on_the_guest": 0.01}, "atoms_within_3.6_Å_of_the_guest_xyz": "N -0.76 -1.12 1.54; N -0.37 0.34 -2.05; N 2.16 0.27 0.05; N 0.54 2.45 0.91; N -1.79 -1.88 -1.17; Si 2.16 1.76 0.81; Si -1.82 -0.46 -2.24; Si 0.64 1.56 -2.44; Si -0.79 -2.84 1.22; N -1.92 1.22 2.28; Si -0.57 2.24 2.25; Si -2.10 -0.47 2.41; N 0.37 -3.22 -0.01; Si -0.39 -2.90 -1.51; Si 2.68 -1.44 1.41; Si 3.10 0.11 -1.37; N 1.74 -1.00 2.81; Si 0.07 -1.47 3.17; N -2.73 2.30 -0.03; N 2.27 0.97 -2.58"}, "cell 3": {"from_its_crystal_eV": 1.67, "charge_correction_in_that_eV": 0.2, "film's_bonds_changed": "none", "neighbours_Å": "N 2.30, N 2.49, N 2.55, N 2.55", "guest's_Bader_charge_e": 0.72, "cell's_moment_μB": 1.0, "guest's_Hirshfeld_moment_μB": 0.4, "highest_filled_level": {"over_the_film's_valence_edge_eV": 0.9, "share_on_the_guest": 0.39}, "lowest_empty_level": {"over_the_film's_valence_edge_eV": 1.93, "share_on_the_guest": 0.37}, "atoms_within_3.6_Å_of_the_guest_xyz": "N 1.34 -1.45 1.18; N -0.75 -0.43 -2.34; N -2.23 -1.22 -0.21; N -0.85 -0.21 2.39; Si 0.07 -1.69 2.22; Si 0.47 0.79 -2.67; N 1.86 1.47 -2.08; Si 0.08 1.30 2.89; Si 2.14 2.42 0.77; Si -1.80 -2.77 -0.31; N 1.72 1.68 2.32; N 3.14 1.18 0.07; Si -0.21 -2.06 -2.67; N 1.39 -2.19 -2.17; N 0.78 3.30 0.09; Si -3.40 -0.07 -0.39; N -3.14 0.92 1.03; N -0.73 -3.13 1.27; N -0.94 2.54 2.34; Si -2.65 0.02 2.41"}, "cell 4": {"from_its_crystal_eV": 1.19, "charge_correction_in_that_eV": 0.26, "film's_bonds_changed": {"broken": {"Si–N": 2}, "made": {"Si–N": 1}}, "neighbours_Å": "N 2.15, N 2.16, N 2.37, N 2.38", "guest's_Bader_charge_e": 1.12, "cell's_moment_μB": 1.0, "atoms_within_3.6_Å_of_the_guest_xyz": "N 1.45 1.06 1.19; N -1.96 0.04 -0.90; N 0.26 -2.20 0.83; N 1.62 0.86 -1.51; Si 2.14 1.77 -0.11; N 1.24 -1.82 -2.10; Si -2.90 0.87 0.40; Si 0.96 0.91 2.77; Si 0.91 -2.89 -0.70; N 0.46 -0.67 3.03; Si -2.11 -1.65 -1.68; N -2.45 0.46 2.04; Si 2.42 -0.54 -2.09; Si 1.23 -2.01 2.32; Si -1.41 -2.64 1.48; Si -2.08 1.33 -2.28; N -2.21 2.42 0.79; N -0.59 2.18 -2.55; N -1.09 -3.03 -1.27; Si 1.13 2.40 -2.25"}}}, "+2": {"mean_from_its_crystal_eV": {"r²SCAN": 1.93, "r²SCAN+rVV10": 1.72, "PBEsol": 1.73}, "mean_from_the_free_atom_eV": {"r²SCAN": 0.86, "r²SCAN+rVV10": 0.39, "PBEsol": 0.53, "HSE06": 0.81, "DD-PBE0": 0.81}, "r²SCAN_lowest_sites": {"cell 1": {"from_its_crystal_eV": 2.63, "charge_correction_in_that_eV": 0.58, "film's_bonds_changed": {"broken": {"Si–N": 6}, "made": {"Si–N": 9}}, "neighbours_Å": "N 2.35, N 2.45, N 2.60, N 2.67", "guest's_Bader_charge_e": 1.23, "cell's_moment_μB": 0, "lowest_empty_level": {"over_the_film's_valence_edge_eV": 1.0, "share_on_the_guest": 0.51}, "atoms_within_3.6_Å_of_the_guest_xyz": "N -1.40 1.68 -0.85; N 1.82 1.45 -0.76; N 0.71 1.77 1.76; N -0.05 0.38 -2.65; N 2.25 -1.65 0.85; N -1.58 -2.50 -0.67; Si 1.54 0.93 -2.44; Si 1.37 2.67 0.44; N -0.13 -2.66 1.80; Si -2.92 0.89 -1.07; N 0.95 -0.53 3.11; Si 1.35 -2.01 2.35; Si -1.29 1.68 -2.75; N -3.49 -0.49 -0.22; Si -1.37 3.25 -0.03; Si -0.47 -3.50 0.34; Si 1.73 0.99 2.97"}, "cell 2": {"from_its_crystal_eV": 1.63, "charge_correction_in_that_eV": 0.42, "film's_bonds_changed": {"broken": {"Si–N": 3}, "made": {"Si–N": 3}}, "neighbours_Å": "N 2.05, N 2.09, N 2.30, N 2.53", "guest's_Bader_charge_e": 1.12, "cell's_moment_μB": 0, "atoms_within_3.6_Å_of_the_guest_xyz": "N -0.65 -1.19 1.54; N -0.27 0.24 -2.06; N 2.29 -0.07 0.18; N 0.65 2.28 0.88; N -1.70 -1.96 -1.18; Si 2.27 1.58 0.86; Si -1.73 -0.55 -2.25; Si 0.72 1.48 -2.45; Si -0.47 2.15 2.25; N -1.83 1.14 2.30; Si -2.00 -0.55 2.41; Si -0.71 -2.91 1.20; N 0.48 -3.23 -0.04; Si -0.30 -2.96 -1.55; N -2.62 2.21 -0.04; Si 3.19 -0.04 -1.35; Si 2.87 -1.39 1.45; N 1.84 -1.08 2.78; Si 0.15 -1.56 3.15; N 0.60 3.05 -1.73; N 2.36 0.87 -2.51"}, "cell 3": {"from_its_crystal_eV": 2.09, "charge_correction_in_that_eV": 0.8, "film's_bonds_changed": "none", "neighbours_Å": "N 2.18, N 2.27, N 2.40, N 2.55", "guest's_Bader_charge_e": 1.17, "cell's_moment_μB": 0, "lowest_empty_level": {"over_the_film's_valence_edge_eV": 1.53, "share_on_the_guest": 0.41}, "atoms_within_3.6_Å_of_the_guest_xyz": "N 1.36 -1.12 1.28; N -0.65 -0.03 -2.18; N -2.21 -0.90 -0.15; N -0.82 0.12 2.41; Si 0.09 -1.38 2.32; Si 0.52 1.15 -2.74; Si -1.81 -2.47 -0.23; Si -0.18 -1.73 -2.58; N 1.41 -1.87 -2.09; N -0.71 -2.81 1.35; N 1.83 1.75 -1.96; Si 0.11 1.63 2.95; Si -3.39 0.25 -0.32; N 3.15 1.49 0.14; N -3.12 1.24 1.10; N -1.09 -2.89 -1.76; N 1.74 1.99 2.37"}, "cell 4": {"from_its_crystal_eV": 1.37, "charge_correction_in_that_eV": 0.69, "film's_bonds_changed": {"broken": {"Si–N": 1}, "made": {"Si–N": 1}}, "neighbours_Å": "N 2.15, N 2.15, N 2.38, N 2.41", "guest's_Bader_charge_e": 1.12, "cell's_moment_μB": 0, "atoms_within_3.6_Å_of_the_guest_xyz": "N 1.43 1.08 1.17; N -1.96 0.06 -0.90; N 0.23 -2.21 0.85; N 1.66 0.87 -1.53; Si 2.15 1.78 -0.12; N 1.21 -1.81 -2.08; Si 0.94 0.91 2.75; Si -2.91 0.85 0.42; Si 0.86 -2.89 -0.68; N 0.42 -0.66 3.01; Si -2.12 -1.64 -1.66; Si 2.42 -0.56 -2.07; Si 1.20 -2.01 2.32; N -2.52 0.44 2.08; Si -2.02 1.38 -2.29; Si -1.43 -2.66 1.49; N -2.23 2.40 0.82; N -1.12 -3.03 -1.23; N -0.50 2.26 -2.58; Si 1.21 2.39 -2.27"}}}}, "doubts": ["Some of these results are doubtful; see the notes after them."], "notes_on_the_results": {"doubts": ["No lower charge than the stablest was tried.", "At charge 0 in cell 1, the guest binds to or undoes a flaw of the cell's own (N with 4 bonds), which may hold some of the charge, and may be rarer in a real film.", "At charge 0 in cell 2, the guest binds to or undoes a flaw of the cell's own (N with 4 bonds, Si with 5 bonds), which may hold some of the charge, and may be rarer in a real film.", "At charge 0 in cell 3, the guest binds to or undoes a flaw of the cell's own (N with 2 bonds, N with 4 bonds), which may hold some of the charge, and may be rarer in a real film.", "At charge 0 in cell 4, the guest binds to or undoes a flaw of the cell's own (N with 2 bonds, N with 4 bonds), which may hold some of the charge, and may be rarer in a real film.", "At charge +1 in cell 1, the guest binds to or undoes a flaw of the cell's own (N with 2 bonds, N with 4 bonds, Si with 5 bonds), which may hold some of the charge, and may be rarer in a real film.", "At charge +1 in cell 1, the film ends 0.45 eV lower in r²SCAN once the guest is taken out again, and that gain isn't counted.", "At charge +1 in cell 2, the guest binds to or undoes a flaw of the cell's own (N with 2 bonds, N with 4 bonds), which may hold some of the charge, and may be rarer in a real film.", "At charge +1 in cell 3, the guest binds to or undoes a flaw of the cell's own (N with 2 bonds), which may hold some of the charge, and may be rarer in a real film.", "At charge +1 in cell 4, in r²SCAN, r²SCAN+rVV10, PBEsol, HSE06 and DD-PBE0, much of the spin lies in the film, away from the guest.", "At charge +1 in cell 4, the guest binds to or undoes a flaw of the cell's own (N with 2 bonds, N with 4 bonds), which may hold some of the charge, and may be rarer in a real film.", "At charge +2 in cell 1, the guest binds to or undoes a flaw of the cell's own (N with 2 bonds, N with 4 bonds, Si with 5 bonds), which may hold some of the charge, and may be rarer in a real film.", "At charge +2 in cell 1, the film ends 0.45 eV lower in r²SCAN once the guest is taken out again, and that gain isn't counted.", "At charge +2 in cell 2, the guest binds to or undoes a flaw of the cell's own (N with 2 bonds, N with 4 bonds), which may hold some of the charge, and may be rarer in a real film.", "At charge +2 in cell 3, the guest binds to or undoes a flaw of the cell's own (N with 2 bonds), which may hold some of the charge, and may be rarer in a real film.", "At charge +2 in cell 4, the guest binds to or undoes a flaw of the cell's own (N with 2 bonds), which may hold some of the charge, and may be rarer in a real film."]}, "run_times": ["the guest's starting places, by geometry alone, 4 runs: 8 s each on 4 vCPUs (AMD EPYC).", "relaxations with a learned potential, and not DFT, 24 runs (113 atoms): 7 to 36 s each on one shared H100.", "relaxations at each charge, in r²SCAN at the searches' cutoff, in our DFT code, 4 runs (113 atoms): 467 to 799 s each on 8 vCPUs (AMD EPYC).", "relaxations at each charge, in r²SCAN at the searches' cutoff, in our DFT code, 5 runs (113 atoms): 32 to 675 s each on 4 vCPUs (AMD EPYC 9755, Intel Xeon).", "relaxations of the film with the guest taken out, in r²SCAN at the searches' cutoff, in our DFT code, 6 runs (112 atoms): 76 to 706 s each on 4 vCPUs (AMD EPYC 9755, Intel Xeon).", "single points in r²SCAN, with the search for lower states, in our DFT code, 5 runs (112 atoms): 36 to 119 s each on 8 vCPUs (AMD EPYC, AMD EPYC 9755).", "single points in r²SCAN, then r²SCAN+rVV10, then PBEsol, with the search for lower states, in our DFT code, 16 runs (112 to 113 atoms): 47 to 319 s each on 8 vCPUs (AMD EPYC, AMD EPYC 9755, Intel Xeon).", "single points in HSE06, then DD-PBE0, with the search for lower states, in our DFT code, 4 runs (112 atoms): 13 to 22 s each on one H200.", "single points in HSE06, then DD-PBE0, with the search for lower states, in our DFT code, 11 runs (113 atoms): 13 to 52 s each on one H100.", "single points in HSE06, then DD-PBE0, with the search for lower states, in our DFT code (113 atoms): 150 s on 16 vCPUs (AMD EPYC 9755).", "the free atom in r²SCAN, in our DFT code (1 atoms): 21 s on 8 vCPUs (AMD EPYC).", "the free atom in r²SCAN+rVV10, in our DFT code (1 atoms): 33 s on 8 vCPUs (AMD EPYC).", "the free atom in PBEsol, in our DFT code (1 atoms): 8 s on 8 vCPUs (AMD EPYC).", "the free atom in HSE06, in our DFT code (1 atoms): 29 s on 8 vCPUs (AMD EPYC).", "the free atom in DD-PBE0, in our DFT code (1 atoms): 35 s on 8 vCPUs (AMD EPYC).", "the guest's own crystal, relaxed in r²SCAN, in our DFT code (2 atoms): 21 s on 8 vCPUs (AMD EPYC).", "the guest's own crystal, relaxed in r²SCAN+rVV10, in our DFT code (2 atoms): 26 s on 8 vCPUs (AMD EPYC).", "the guest's own crystal, relaxed in PBEsol, in our DFT code (2 atoms): 16 s on 8 vCPUs (AMD EPYC)."]}